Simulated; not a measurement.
{"formula": "K4AtBr3", "space_group": "Cmmm", "property": "effective masses", "method": {"name": "r²SCAN+rVV10 without spin–orbit coupling or phonons, as the bare bands' conductivity masses, averaged over each edge's carriers at 300 K", "program": "The DFT code and BoltzTraP2 26.3.1", "known_error": "Without spin–orbit coupling, masses in compounds of Tl, Pb, Bi, Po or At can be far off, and in our tests on two lead chalcogenides were about four times the measured ones or more."}, "notes": ["A carrier's mass is the harmonic mean over directions.", "The distance to the next band is the least at one k-point, among the states within 0.1 eV of the edge.", "Spin–orbit coupling on its heavy atoms can change the masses markedly.", "Values are capped at 50 mₑ. A heavier mass is only rough, and the interpolation's noise can make it far too light.", "The remaining notes are on the crystal's structure and ground state.", "Nearly all the compounds of At from which the hull is built are copies of like elements' compounds, so a missing competing phase is likelier than usual.", "Spin–orbit coupling, left out unless a result names it, is strong in At. In our r²SCAN tests it raised four astatides' formation energies by 0.2 eV per At atom, lowered KAtF₄'s by as much, and narrowed the astatides' gaps by up to 0.9 eV.", "The gap in r²SCAN+rVV10 is typically 20 to 30% too narrow, by our tests.", "With spin–orbit coupling a gap in r²SCAN+rVV10 is usually too narrow, so it needn't be nearer the real one than the gap without."], "structure": {"cell": {"a": 9.496, "b": 13.424, "c": 4.743}, "sites": [["K", "4g", 0.2333, 0, 0], ["K", "4j", 0, 0.242, 0.5], ["At", "2c", 0.5, 0, 0.5], ["Br", "2d", 0, 0, 0.5], ["Br", "4e", 0.25, 0.25, 0]], "relaxed_in": "r²SCAN+rVV10", "starting_structure": "a guess, made by putting other elements into another crystal's structure, with its cell estimated from like compounds, by learned potentials and a fit to DFT's volumes"}, "values": {"electron_mass_mₑ": 0.36, "electron_masses_by_direction_mₑ": {"along a": 0.35, "along b": 0.36, "along c": 0.36}, "electron_density_of_states_mass_mₑ": 0.35, "effective_density_of_conduction_states_at_300_K_per_cm3": 5.2e+18, "conduction_bottom_at": "Γ", "distance_to_the_next_conduction_band_eV": 1.19, "hole_mass_mₑ": 1.7, "hole_masses_by_direction_mₑ": {"along c": 0.59, "along b": "over 50", "along a": "over 50"}, "hole_density_of_states_mass_mₑ": 4.4, "effective_density_of_valence_states_at_300_K_per_cm3": 2.3e+20, "valence_top_at": "Γ", "distance_to_the_next_valence_band_eV": 0.22}, "ground_state": {"method": "r²SCAN+rVV10", "program": "dft", "energy_above_hull_meV_per_atom": 16, "magnetic_order": "none"}, "notes_on_the_results": {"notes": ["Holes, whose edge lies at Γ: 0.59 mₑ along c, 53 along b and 58 along a, with a harmonic mean of 1.73. Their density-of-states mass, with all bands and valleys, is 4.36 mₑ. At the edge's own wavevector, the next band lies 0.31 eV lower. Among the states within 0.1 eV of the edge, that vertical distance falls to about 0.22 eV."]}, "run_times": {"this_property": ["r²SCAN+rVV10 single point with band energies, 2 runs (8 atoms, 32 k-points): 13 s (bands at 31 k-points) and 16 s (bands at 42 k-points) on 4 vCPUs (Intel Xeon).", "r²SCAN+rVV10 single point with band energies, 4 runs (8 atoms, 32 k-points): from 8 s (bands at 114 k-points) to 30 s (bands at 320 k-points) on 16 vCPUs (Intel Xeon), summing to 80 s.", "BoltzTraP2, band interpolation and Boltzmann transport (8 atoms, 4 bands, 403 irreducible k-points): 15 s on 4 vCPUs (AMD EPYC).", "Together these used 24 vCPU-minutes."]}}